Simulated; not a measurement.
{"formula": "KNO2", "space_group": "Cm", "property": "Seebeck coefficient against doping and temperature", "of": {"carriers": "electrons"}, "method": {"name": "Boltzmann equation at a constant relaxation time, on r²SCAN's bands with spin–orbit coupling", "program": "The DFT code and BoltzTraP2 26.3.1", "known_error": "In our only tests with gaps over 1 eV in r²SCAN, on three oxides and TiCoSb, whose gaps reach 2.2 eV, it fell short of all 14 measured coefficients, typically by a third."}, "notes": ["BoltzTraP2 interpolated the bands from 234 k-points that symmetry leaves distinct, and misses further points near the edges by about 1 meV.", "Each mass is that of one parabolic band with as many electrons and the same conductivity or Seebeck coefficient.", "The values without an axis are for grains of all orientations side by side. In so low a symmetry the axes are the conductivity's principal ones, which are found anew at each doping and temperature.", "While one sign of carrier conducts, the coefficient depends on how the relaxation time changes with energy, and not on its length. The second set of values has scattering in proportion to the density of states, which in doped crystals missed measurements by more, nearly always falling short, and sometimes had the wrong sign.", "Doping only moves the Fermi level in the static crystal's bands, which is crude at 10²¹ per cm³. Phonon drag and polarons are left out, and whether the crystal can be so doped or so heated isn't calculated.", "The remaining notes are on the crystal's structure and ground state.", "The gap in r²SCAN is typically 20 to 30% too narrow, by our tests."], "caution": "Some of these results are doubtful; see the notes after them.", "structure": {"cell": {"a": 6.912, "b": 5.713, "c": 4.098, "beta": 116.6}, "sites": [["K", "2a", 0, 0, 0], ["N", "2a", 0.479, 0, 0.4173], ["O", "4b", 0.0757, 0.3143, 0.566]], "relaxed_in": "r²SCAN", "starting_structure": "a calculated one from the Materials Project"}, "values": {"net_doping_per_cm3": [1e+18, 1e+19, 1e+20, 1e+21], "seebeck_coefficient_microvolt_per_K": {"300 K": [-803, -605, -406, -210], "600 K": [-849, -651, -452, -252], "900 K": [-864, -666, -467, -266]}, "seebeck_coefficient_with_scattering_by_density_of_states_microvolt_per_K": {"300 K": [-768, -570, -372, -177], "600 K": [-826, -627, -429, -230], "900 K": [-850, -651, -453, -253]}, "seebeck_coefficient_by_axis_microvolt_per_K": {"best conducting": {"300 K": [-798, -600, -402, -206], "600 K": [-848, -650, -451, -252], "900 K": [-864, -666, -467, -267]}, "second": {"300 K": [-806, -607, -409, -212], "600 K": [-847, -649, -450, -250], "900 K": [-860, -662, -463, -263]}, "third": {"300 K": [-822, -624, -425, -227], "600 K": [-865, -667, -468, -269], "900 K": [-877, -679, -480, -280]}}, "conductivity_over_relaxation_time_1e18_per_ohm_m_s": {"300 K": [0.0028, 0.028, 0.28, 2.7], "600 K": [0.0018, 0.018, 0.18, 1.8], "900 K": [0.0013, 0.013, 0.13, 1.2]}, "conductivity_over_relaxation_time_by_axis_1e18_per_ohm_m_s": {"best conducting": {"300 K": [0.0045, 0.045, 0.44, 4.2], "600 K": [0.0029, 0.029, 0.29, 2.7], "900 K": [0.002, 0.02, 0.2, 1.9]}, "second": {"300 K": [0.0034, 0.034, 0.34, 3.2], "600 K": [0.0022, 0.022, 0.22, 2.1], "900 K": [0.0015, 0.015, 0.15, 1.5]}, "third": {"300 K": [0.00061, 0.0061, 0.061, 0.6], "600 K": [0.00046, 0.0046, 0.046, 0.45], "900 K": [0.00035, 0.0035, 0.035, 0.34]}}, "fermi_level_above_the_conduction_band_bottom_eV": {"300 K": [-0.19, -0.13, -0.07, 0.0], "600 K": [-0.43, -0.31, -0.19, -0.07], "900 K": [-0.68, -0.5, -0.32, -0.14]}, "conductivity_mass_in_electron_masses": {"300 K": [10, 10, 10, 11], "600 K": [15, 15, 15, 16], "900 K": [22, 22, 22, 23]}, "seebeck_mass_in_electron_masses": {"300 K": [11, 11, 11, 10], "600 K": [7.8, 7.8, 7.8, 7.5], "900 K": [5.9, 5.9, 5.8, 5.6]}, "highest_power_factor_over_relaxation_time_1e10_W_per_m_K2_s": {"300 K": 12, "600 K": 11, "900 K": 8.9}, "doping_at_that_power_factor_per_cm3": {"300 K": 1e+21, "600 K": 1e+21, "900 K": 1e+21}, "seebeck_coefficient_at_that_power_factor_microvolt_per_K": {"300 K": -210, "600 K": -252, "900 K": -266}, "gap_of_these_bands_eV": 2.99}, "ground_state": {"method": "r²SCAN", "program": "dft", "energy_above_hull_meV_per_atom": 16, "magnetic_order": "none"}, "notes_on_the_results": {"notes": ["The electrons are so heavy that they may hop rather than move in bands, which the calculation assumes.", "The bands have a gap of 2.99 eV, against a gap of 2.99 eV without spin–orbit coupling.", "Within 0.3 eV of their bottom, the conduction bands have minima at Γ (one valley).", "The highest power factor is sought among the dopings of 10¹⁷ to 10²¹ per cm³ that give the coefficient the carriers' own sign, and leave the Fermi level within 0.5 eV of the gap. At 300, 600 and 900 K it is still rising at one of those limits."]}, "run_times": {"this_property": ["r²SCAN+SOC single point with band energies, 2 runs (4 atoms, 120 k-points): 9 s (bands at 122 k-points) and 10 s (bands at 152 k-points) on 16 vCPUs (AMD EPYC).", "BoltzTraP2, band interpolation and Boltzmann transport (4 atoms, 6 bands, 234 irreducible k-points): 7 s on 4 vCPUs (Intel Xeon).", "BoltzTraP2, band interpolation and search for valleys (4 atoms, 6 bands, 234 irreducible k-points): 3 s on 4 vCPUs (Intel Xeon).", "Together these used 5.7 vCPU-minutes."]}}